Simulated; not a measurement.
{"formula": "Ca2Ni3Si2", "space_group": "C2/m", "property": "plasma frequency and Fermi velocity", "method": {"name": "r²SCAN", "program": "The DFT code and BoltzTraP2 26.3.1", "known_error": "In our tests on 28 metals, its plasma frequencies missed the measured ones by 13% in the median and were mostly too high, most of all in the magnets Fe and FeSn, at 1.7 and 2.6 times the measured."}, "notes": ["BoltzTraP2 interpolated the bands from 1274 irreducible k-points. The sums over the Fermi surface are at 300 K, without spin–orbit coupling. The plasma frequency is Drude's, unscreened. All electrons are taken to have one mean free path λ, which isn't calculated. Correlations that make electrons heavier are left out."], "structure": {"cell": {"a": 10.716, "b": 3.771, "c": 6.641, "beta": 118.34}, "sites": [["Ca", "4i", 0.3649, 0, 0.2468], ["Ni", "2a", 0, 0, 0], ["Ni", "4i", 0.1611, 0, 0.4246], ["Si", "4i", 0.3684, 0, 0.7777]], "relaxed_in": "r²SCAN", "starting_structure": "a calculated one from the Alexandria database"}, "values": {"plasma_frequency_eV": 3.62, "rms_fermi_velocity_1e5_m_per_s": 4.13, "resistivity_times_mean_free_path_1e-16_ohm_m2": 17.6, "lowest_plasma_frequency_eV": 1.39, "highest_plasma_frequency_eV": 4.9, "resistivity_times_mean_free_path_along_best_axis_1e-16_ohm_m2": 10.5, "resistivity_times_mean_free_path_along_worst_axis_1e-16_ohm_m2": 76.6}, "ground_state": {"method": "r²SCAN", "program": "dft", "energy_above_hull_meV_per_atom": 52, "magnetic_order": "none"}, "notes_on_the_results": {"notes": ["The plasma frequency is 4.90 eV along b, 3.64 at 19° from the normal to the ab plane and 1.39 at 19° from a, with a root mean square of 3.62. On their own k-mesh, these sums have 0.49 states per eV and atom at the Fermi level.", "The resistivity times λ is 10.5 × 10⁻¹⁶ Ω m² along b, 16.1 at 19° from the normal to the ab plane and 76.6 at 19° from a, with a harmonic mean of 17.6.", "The remaining notes are on the crystal's structure and ground state.", "Another structure of this formula, one built by analogy with a form of Ca₂Ni₃Ge₂, in space group Pmma, lies 43 meV per atom below the crystal."]}, "run_times": {"this_property": ["r²SCAN single point with band energies, 5 runs (7 atoms, 432 k-points): from 8 s (bands at 481 k-points) to 23 s (bands at 1,274 k-points) on 16 vCPUs, summing to 61 s.", "BoltzTraP2, band interpolation and Boltzmann transport, 3 runs (7 atoms, 5 bands): from 4 s (186 irreducible k-points) to 10 s (1,274 irreducible k-points) on 4 vCPUs (AMD EPYC), summing to 18 s.", "Together these used 17 vCPU-minutes."]}}